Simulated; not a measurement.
{"formula": "Ta2O5", "space_group": "Pbam", "property": "vacancy", "of": {"defect": "Ta vacancy", "charge": 0}, "method": {"name": "r²SCAN supercell, relaxed in a fixed cell", "program": "dft", "known_error": "In 25 pure metals the vacancy's energy was 0.3 eV from the measured one on average and up to 1.1 eV off, and five vacancies other than O's in compounds with a gap were 0.2 to 1.1 eV too low; no alloy or metallic compound was checked, and of magnetic compounds only two oxides, whose O vacancies were 0.3 and 0.9 eV too high."}, "notes": ["Only the neutral defect was calculated, though in a crystal with a gap a charged one may cost less.", "The values leave out spin–orbit coupling.", "The remaining notes are on the crystal's structure and ground state.", "In a wide-gap oxide of Ti, V, Nb, Ta, Mo or W, the gap in r²SCAN is typically 0 to 15% below the measured edge of absorption, by our tests."], "caution": "The crystal's structure or ground state is in some doubt; see the notes after the results.", "values": {"formation_energy_with_its_atom_put_in_its_element_eV": null, "element_as": null, "change_of_net_moment_muB": null}, "structure": {"cell": {"a": 5.604, "b": 12.122, "c": 3.564}, "sites": [["Ta", "4g", 0.1473, 0.1424, 0], ["O", "2a", 0, 0, 0], ["O", "4g", 0.1173, 0.7718, 0], ["O", "4h", 0.2363, 0.6179, 0.5]], "relaxed_in": "r²SCAN", "starting_structure": "a calculated one from the Alexandria database"}, "ground_state": {"method": "r²SCAN", "program": "dft", "energy_above_hull_meV_per_atom": 114, "magnetic_order": "none"}, "notes_on_the_results": {"notes": ["Its energy isn't settled. Of the 55 atoms over 5.1 Å away, it moves 1 by more than the 0.5 Å that is allowed. The largest such move is Ta's 0.54 Å, so the supercell may be too small for it, or the crystal unstable. The crystal itself has a lower form, into which the defect lets it relax. With the atom put back, the supercell of 84 atoms relaxes to 4 meV per atom under the crystal, or 0.37 eV in all. There O has moved furthest, by 2.83 Å, and to within 0.1 Å the space group is Cmc2_1. In a supercell of 84 atoms that repeats every 11.2 Å, the calculation gave 14.10 eV for the vacancy, against bcc Ta (space group Im-3m). The vacancy is set against the supercell relaxed without it, which lies 0.37 eV under the undistorted crystal. The cell's net moment changed by 1.00 μB. A lone vacancy's energy in this crystal may be very different, so nothing here counts as a value. A learned potential (PET-OMat) gave DFT its first guess. Ten further starting structures for DFT had a new bond or two between the vacancy's anions, or one anion moved into the empty site. One of the second kind gave the lowest form. Its lead over the other forms may include the crystal's own gain.", "The remaining notes are on the crystal's structure and ground state.", "The crystal lies 114 meV per atom above another structure of this formula, one built by analogy with a form of Nb₂O₅, in space group C2/c.", "Another structure of this formula, one from the Materials Project in space group C2/m, lies 101 meV per atom below the crystal."]}, "run_times": {"this_property": ["The learned potential PET-OMat, relaxations of a supercell with a vacancy (83 atoms, 1 defect position): 6.9 min on 16 vCPUs (AMD EPYC).", "r²SCAN relaxation in a fixed cell, 25 runs (6 k-points): from 64 s (83 atoms, spin-polarised, 5 steps) to 3.5 min (83 atoms, 41 steps) on 16 vCPUs (AMD EPYC), summing to 51 min.", "r²SCAN single point, 27 runs: from 28 s (83 atoms, 6 k-points, spin-polarised) to 2.5 min (83 atoms, 3×3×3 k-mesh, spin-polarised) on 16 vCPUs (AMD EPYC), summing to 21 min.", "r²SCAN single point, 2 runs (14 atoms): 8 s (36 k-points) and 14 s (162 k-points) on 4 vCPUs (AMD EPYC).", "Together these used 21 vCPU-hours.", "Its runs, timed or not, include those on the perfect crystal, but not any shared ones behind its element's energy."]}}